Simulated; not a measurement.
{"material": "amorphous P₀.₈Hf₀.₂O₁.₇₅N₀.₄₄ on 3C-SiC", "family": "amorphous insulators on silicon, germanium and other cubic channels", "design": {"channel": "3C-SiC", "host": "P", "guest": "Hf", "share": 0.2, "nitrogen": 0.2}, "what": "one periodic stack of amorphous P₀.₈Hf₀.₂O₁.₇₅N₀.₄₄ and 3C-SiC(001), with two interfaces", "formula": "Hf6C60N16O68P24Si70", "method": "A stack is periodic, with two abrupt interfaces on 3C-SiC(001), and has no native oxide, interlayer, hydrogen or fixed charge. Both of the channel's faces end in Si. The insulator has just enough extra anions to take the electrons of the faces' cut bonds. The insulator was melted and quenched between the faces by the learned potential PET-MAD, with every mass set to 25 u, under restraints that keep the channel whole, its back bonds free of anions, the anions apart and the film unpolarised. Then r²SCAN relaxed it for up to about eight steps at one k-point, with the channel's inner planes held, and lined up the two sides by the potentials at their atoms. The insulator's edges are medians over 4 cells of the glass alone, which PET-MAD quenched and r²SCAN relaxed. They are from PBE0 with 1/ε∞ of exact exchange, in one snapshot of PET-MAD's zero-point and 300 K vibrations. The channel's edges are HSE06's at r²SCAN's lattice, with the valence edge raised as spin–orbit coupling raises r²SCAN's. The code is our DFT code, but for the channel's lattice and spin–orbit shift and the glass's ε∞, which are VASP's.", "check_against_measurements": {"summary": "This method failed its check, against internal photoemission from one group on 12 channels and photoemission from seven groups on silicon. Between channels, a change in the insulator's conduction edge over the channel's valence edge was 0.68 eV off (root mean square), where 0.5 was allowed and predicting no change gives 0.70. A change of insulator was 0.69 eV off for electrons, against 0.64, and 0.87 for holes, against 0.92. Without silica, both were about twice as far off as predicting no change. Against internal photoemission, the conduction edges of insulators other than silica lay 0.5 eV too low on silicon, on average, and 0.5 eV too high on germanium. Barriers for holes were 0.7 eV too high on average, and Al₂O₃'s and HfO₂'s on silicon 0.9 to 2.3 eV too high. Nine of the alloy channels weren't compared, SiGe among them. The channel's gap, which the barrier for electrons subtracts, is unchecked, as are the density, the permittivity and the bonds.", "properties": {}}, "caveats": ["The potential feels no long-range field, and it sets where the ions near the interface end up, and so the interface's dipole. Melting eight pairs again in r²SCAN moved their mean barriers by up to 0.7 eV, and the standard errors leave that out.", "A stack has a gap if r²SCAN gives it over 0.3 eV at its one k-point. The others are averaged in, and the mean is unsound if they are the majority.", "By our own rule, a cell is partly crystallised if its cations' strongest Bragg peak is over half a perfect crystal's. Glassy ones have 0.15 to 0.4 of it, and some lie between.", "The hybrid's gaps of these glasses can miss those of real films by about 2 eV either way. Silica's is 9.9 eV against a measured 8.9 (Afanas'ev and Stesmans, 2000)."], "this_stack": {"electron_barrier_ev": null, "hole_barrier_ev": null, "r2scan_gap_at_one_k_point_ev": 0.053}, "mean_of_all_stacks": {"electron_barrier_ev": null, "hole_barrier_ev": null, "percent_with_a_gap": 10.0}, "partly_crystallised": false, "strongest_bragg_peak_of_the_cations": 0.289, "mean_atom_of_the_channel_faces": {"bonds_to_insulator_anions": 2.0, "bonds_to_insulator_cations": 0.0, "bonds_along_the_face": 0.0, "share_with_under_four_bonds": 0.0}, "largest_force_left_ev_angstrom": 0.039, "quench_ps": 13.8, "structure_from_learned_potential": {"lattice_angstrom": [[8.708, 4.354, 0.0], [-4.354, 8.708, 0.0], [0.0, 0.0, 35.442]], "sites_fractional": [["Si", 0.0109, 0.0043, 0.3666], ["Si", 0.2992, 0.1025, 0.3676], ["Si", 0.1621, 0.3961, 0.3709], ["Si", 0.5313, 0.5012, 0.3719], ["Si", 0.367, 0.8048, 0.3722], ["Si", 0.7293, 0.9015, 0.3721], ["Si", 0.5948, 0.1993, 0.3684], ["Si", 0.8823, 0.2946, 0.3658], ["Si", 0.8101, 0.6017, 0.3664], ["Si", 0.0884, 0.6982, 0.3661], ["C", 0.2445, 0.2565, 0.3398], ["C", 0.3452, 0.9497, 0.3375], ["C", 0.4499, 0.6522, 0.344], ["C", 0.5518, 0.3525, 0.338], ["C", 0.6504, 0.0437, 0.3407], ["C", 0.755, 0.7538, 0.3383], ["C", 0.8479, 0.4493, 0.3361], ["C", 0.9475, 0.149, 0.3367], ["C", 0.0492, 0.8512, 0.3364], ["C", 0.1427, 0.5465, 0.3378], ["Si", 0.0985, 0.2014, 0.307], ["Si", 0.1992, 0.8998, 0.3063], ["Si", 0.2996, 0.5976, 0.3091], ["Si", 0.3979, 0.3037, 0.3083], ["Si", 0.5, 0.9967, 0.3083], ["Si", 0.5995, 0.7032, 0.309], ["Si", 0.6984, 0.4001, 0.3063], ["Si", 0.7977, 0.0972, 0.3072], ["Si", 0.9003, 0.8016, 0.3063], ["Si", 0.9977, 0.4984, 0.306], ["C", 0.15, 0.05, 0.2764], ["C", 0.45, 0.15, 0.2764], ["C", 0.35, 0.45, 0.2764], ["C", 0.65, 0.55, 0.2764], ["C", 0.55, 0.85, 0.2764], ["C", 0.85, 0.95, 0.2764], ["C", 0.75, 0.25, 0.2764], ["C", 0.05, 0.35, 0.2764], ["C", 0.95, 0.65, 0.2764], ["C", 0.25, 0.75, 0.2764], ["Si", 0.0, 0.0, 0.2457], ["Si", 0.3, 0.1, 0.2457], ["Si", 0.2, 0.4, 0.2457], ["Si", 0.5, 0.5, 0.2457], ["Si", 0.4, 0.8, 0.2457], ["Si", 0.7, 0.9, 0.2457], ["Si", 0.6, 0.2, 0.2457], ["Si", 0.9, 0.3, 0.2457], ["Si", 0.8, 0.6, 0.2457], ["Si", 0.1, 0.7, 0.2457], ["C", 0.25, 0.25, 0.215], ["C", 0.35, 0.95, 0.215], ["C", 0.45, 0.65, 0.215], ["C", 0.55, 0.35, 0.215], ["C", 0.65, 0.05, 0.215], ["C", 0.75, 0.75, 0.215], ["C", 0.85, 0.45, 0.215], ["C", 0.95, 0.15, 0.215], ["C", 0.05, 0.85, 0.215], ["C", 0.15, 0.55, 0.215], ["Si", 0.1, 0.2, 0.1843], ["Si", 0.2, 0.9, 0.1843], ["Si", 0.3, 0.6, 0.1843], ["Si", 0.4, 0.3, 0.1843], ["Si", 0.5, 1.0, 0.1843], ["Si", 0.6, 0.7, 0.1843], ["Si", 0.7, 0.4, 0.1843], ["Si", 0.8, 0.1, 0.1843], ["Si", 0.9, 0.8, 0.1843], ["Si", 1.0, 0.5, 0.1843], ["C", 0.15, 0.05, 0.1536], ["C", 0.45, 0.15, 0.1536], ["C", 0.35, 0.45, 0.1536], ["C", 0.65, 0.55, 0.1536], ["C", 0.55, 0.85, 0.1536], ["C", 0.85, 0.95, 0.1536], ["C", 0.75, 0.25, 0.1536], ["C", 0.05, 0.35, 0.1536], ["C", 0.95, 0.65, 0.1536], ["C", 0.25, 0.75, 0.1536], ["Si", 0.0, 0.0, 0.1228], ["Si", 0.3, 0.1, 0.1228], ["Si", 0.2, 0.4, 0.1228], ["Si", 0.5, 0.5, 0.1228], ["Si", 0.4, 0.8, 0.1228], ["Si", 0.7, 0.9, 0.1228], ["Si", 0.6, 0.2, 0.1228], ["Si", 0.9, 0.3, 0.1228], ["Si", 0.8, 0.6, 0.1228], ["Si", 0.1, 0.7, 0.1228], ["C", 0.25, 0.25, 0.0921], ["C", 0.35, 0.95, 0.0921], ["C", 0.45, 0.65, 0.0921], ["C", 0.55, 0.35, 0.0921], ["C", 0.65, 0.05, 0.0921], ["C", 0.75, 0.75, 0.0921], ["C", 0.85, 0.45, 0.0921], ["C", 0.95, 0.15, 0.0921], ["C", 0.05, 0.85, 0.0921], ["C", 0.15, 0.55, 0.0921], ["Si", 0.0997, 0.2001, 0.0627], ["Si", 0.1964, 0.8974, 0.0603], ["Si", 0.2982, 0.5991, 0.0609], ["Si", 0.4013, 0.2976, 0.0624], ["Si", 0.4993, 0.0003, 0.062], ["Si", 0.6, 0.7013, 0.0618], ["Si", 0.6989, 0.4024, 0.0622], ["Si", 0.7999, 0.1024, 0.0615], ["Si", 0.9029, 0.8014, 0.0599], ["Si", 0.0001, 0.5017, 0.0615], ["C", 0.1487, 0.0528, 0.0321], ["C", 0.4499, 0.1487, 0.0314], ["C", 0.3529, 0.4451, 0.0324], ["C", 0.6495, 0.5521, 0.0309], ["C", 0.5494, 0.851, 0.031], ["C", 0.8532, 0.954, 0.0283], ["C", 0.7472, 0.2549, 0.0317], ["C", 0.0489, 0.3493, 0.0325], ["C", 0.9505, 0.6504, 0.0283], ["C", 0.2432, 0.7461, 0.028], ["Si", 0.0007, 0.0328, 0.9986], ["Si", 0.3002, 0.0924, 0.0018], ["Si", 0.2064, 0.3805, 0.0035], ["Si", 0.4977, 0.4993, 0.0016], ["Si", 0.3985, 0.7972, 0.0008], ["Si", 0.6941, 0.9141, 0.0017], ["Si", 0.5971, 0.2056, 0.0018], ["Si", 0.8954, 0.3121, 0.0022], ["Si", 0.7968, 0.5991, 0.0003], ["Si", 0.1041, 0.6682, 0.9928], ["O", 0.2165, 0.7921, 0.4814], ["O", 0.6531, 0.1806, 0.7749], ["O", 0.8748, 0.9576, 0.3909], ["N", 0.3769, 0.619, 0.4489], ["O", 0.6138, 0.4669, 0.4819], ["P", 0.3504, 0.4706, 0.4374], ["O", 0.3995, 0.0495, 0.8587], ["O", 0.7114, 0.7888, 0.5444], ["O", 0.6461, 0.0579, 0.98], ["O", 0.0879, 0.4364, 0.843], ["O", 0.7803, 0.9533, 0.4971], ["O", 0.1418, 0.5026, 0.5163], ["O", 0.8577, 0.8421, 0.6557], ["O", 0.9411, 0.4487, 0.5965], ["O", 0.4444, 0.1561, 0.3876], ["O", 0.1684, 0.5171, 0.9806], ["P", 0.7189, 0.7466, 0.9264], ["P", 0.8512, 0.4646, 0.9261], ["O", 0.5497, 0.6167, 0.5798], ["O", 0.4173, 0.8988, 0.4087], ["O", 0.072, 0.9624, 0.964], ["O", 0.7327, 0.6559, 0.6727], ["N", 0.9235, 0.7269, 0.7229], ["P", 0.0716, 0.1399, 0.7922], ["O", 0.7302, 0.905, 0.7452], ["P", 0.8971, 0.2857, 0.502], ["O", 0.1616, 0.6879, 0.8257], ["O", 0.9828, 0.7188, 0.8842], ["P", 0.28, 0.3633, 0.7639], ["O", 0.0693, 0.6654, 0.5851], ["P", 0.7474, 0.4847, 0.758], ["O", 0.8708, 0.4332, 0.4865], ["O", 0.038, 0.2391, 0.4919], ["N", 0.1938, 0.0508, 0.81], ["O", 0.4265, 0.0201, 0.5697], ["N", 0.8426, 0.4526, 0.9746], ["O", 0.355, 0.9477, 0.9804], ["P", 0.54, 0.9009, 0.4381], ["O", 0.1533, 0.0531, 0.3891], ["O", 0.7297, 0.7549, 0.9769], ["O", 0.1165, 0.2905, 0.5663], ["O", 0.5762, 0.7935, 0.9136], ["N", 0.1904, 0.9014, 0.8732], ["Hf", 0.9941, 0.2669, 0.8731], ["O", 0.2444, 0.4958, 0.7898], ["N", 0.9912, 0.6134, 0.6543], ["O", 0.9626, 0.7999, 0.5221], ["O", 0.6102, 0.4058, 0.7363], ["O", 0.3941, 0.7596, 0.8472], ["P", 0.9739, 0.2939, 0.5832], ["O", 0.1461, 0.2712, 0.7745], ["O", 0.3297, 0.3593, 0.4666], ["P", 0.8146, 0.8, 0.5094], ["O", 0.9284, 0.1962, 0.6112], ["P", 0.8952, 0.7027, 0.6808], ["O", 0.4506, 0.648, 0.9808], ["O", 0.8064, 0.3338, 0.9064], ["O", 0.7573, 0.54, 0.54], ["O", 0.2804, 0.3947, 0.7238], ["O", 0.8829, 0.8284, 0.7919], ["O", 0.6765, 0.554, 0.3904], ["Hf", 0.7991, 0.0336, 0.7901], ["N", 0.7798, 0.6851, 0.4798], ["N", 0.4179, 0.3026, 0.783], ["N", 0.9469, 0.1776, 0.8214], ["N", 0.608, 0.0485, 0.4464], ["O", 0.2232, 0.459, 0.4097], ["O", 0.8692, 0.2826, 0.5452], ["O", 0.8073, 0.8711, 0.9197], ["O", 0.4056, 0.2772, 0.5476], ["P", 0.3654, 0.7301, 0.4816], ["O", 0.2528, 0.2386, 0.9807], ["P", 0.726, 0.7652, 0.6385], ["O", 0.1868, 0.1734, 0.8754], ["O", 0.9486, 0.0907, 0.8977], ["P", 0.961, 0.6016, 0.6106], ["Hf", 0.0143, 0.9097, 0.9112], ["O", 0.6797, 0.9596, 0.8331], ["P", 0.5724, 0.3162, 0.7732], ["N", 0.2305, 0.6393, 0.8956], ["Hf", 0.2312, 0.3108, 0.5162], ["P", 0.1068, 0.5386, 0.811], ["P", 0.6872, 0.6478, 0.5675], ["P", 0.42, 0.12, 0.5393], ["O", 0.4647, 0.4244, 0.4085], ["O", 0.9496, 0.6496, 0.3894], ["N", 0.051, 0.716, 0.9498], ["P", 0.8198, 0.7783, 0.755], ["O", 0.6702, 0.4236, 0.7972], ["O", 0.0177, 0.3389, 0.3898], ["N", 0.7493, 0.5936, 0.9202], ["O", 0.5824, 0.1127, 0.5187], ["O", 0.5463, 0.3515, 0.9804], ["O", 0.3093, 0.1075, 0.5081], ["Hf", 0.153, 0.6886, 0.53], ["P", 0.7387, 0.5365, 0.4938], ["O", 0.9863, 0.5618, 0.7873], ["O", 0.6498, 0.8338, 0.409], ["P", 0.2428, 0.7432, 0.8612], ["O", 0.7413, 0.2498, 0.3893], ["N", 0.8006, 0.6694, 0.6028], ["P", 0.6744, 0.073, 0.4858], ["N", 0.0098, 0.4738, 0.9135], ["O", 0.9395, 0.1751, 0.9799], ["O", 0.715, 0.6499, 0.7632], ["O", 0.2222, 0.7475, 0.3896], ["O", 0.6028, 0.8389, 0.6287], ["Hf", 0.5314, 0.8988, 0.8631], ["O", 0.9893, 0.0682, 0.761], ["P", 0.2387, 0.0496, 0.8523], ["O", 0.3638, 0.6757, 0.523], ["O", 0.7831, 0.1952, 0.4825], ["N", 0.4941, 0.8326, 0.4758], ["P", 0.0742, 0.6283, 0.9103]]}, "structure_after_r2scan": {"lattice_angstrom": [[8.708, 4.354, 0.0], [-4.354, 8.708, 0.0], [0.0, 0.0, 35.442]], "sites_fractional": [["Si", 0.012, 0.0045, 0.366], ["Si", 0.3, 0.1025, 0.3671], ["Si", 0.1644, 0.3966, 0.3702], ["Si", 0.5327, 0.5016, 0.3711], ["Si", 0.3693, 0.8044, 0.3716], ["Si", 0.7321, 0.901, 0.3709], ["Si", 0.5967, 0.199, 0.3679], ["Si", 0.8848, 0.2952, 0.3654], ["Si", 0.8117, 0.6019, 0.3656], ["Si", 0.0898, 0.6988, 0.3655], ["C", 0.2457, 0.2569, 0.3396], ["C", 0.3465, 0.9496, 0.3374], ["C", 0.4509, 0.6522, 0.3437], ["C", 0.5523, 0.3523, 0.3378], ["C", 0.6514, 0.0433, 0.3403], ["C", 0.7562, 0.7536, 0.3376], ["C", 0.8491, 0.4493, 0.3358], ["C", 0.9487, 0.1493, 0.3364], ["C", 0.0502, 0.8516, 0.336], ["C", 0.1441, 0.5467, 0.3375], ["Si", 0.0992, 0.2018, 0.307], ["Si", 0.2001, 0.9, 0.3063], ["Si", 0.3001, 0.5981, 0.309], ["Si", 0.3987, 0.3036, 0.3082], ["Si", 0.5004, 0.9969, 0.3082], ["Si", 0.6004, 0.7029, 0.3089], ["Si", 0.6991, 0.4003, 0.3063], ["Si", 0.7987, 0.0974, 0.3072], ["Si", 0.9013, 0.8018, 0.3061], ["Si", 0.9986, 0.4985, 0.306], ["C", 0.15, 0.05, 0.2764], ["C", 0.45, 0.15, 0.2764], ["C", 0.35, 0.45, 0.2764], ["C", 0.65, 0.55, 0.2764], ["C", 0.55, 0.85, 0.2764], ["C", 0.85, 0.95, 0.2764], ["C", 0.75, 0.25, 0.2764], ["C", 0.05, 0.35, 0.2764], ["C", 0.95, 0.65, 0.2764], ["C", 0.25, 0.75, 0.2764], ["Si", 0.0, 0.0, 0.2457], ["Si", 0.3, 0.1, 0.2457], ["Si", 0.2, 0.4, 0.2457], ["Si", 0.5, 0.5, 0.2457], ["Si", 0.4, 0.8, 0.2457], ["Si", 0.7, 0.9, 0.2457], ["Si", 0.6, 0.2, 0.2457], ["Si", 0.9, 0.3, 0.2457], ["Si", 0.8, 0.6, 0.2457], ["Si", 0.1, 0.7, 0.2457], ["C", 0.25, 0.25, 0.215], ["C", 0.35, 0.95, 0.215], ["C", 0.45, 0.65, 0.215], ["C", 0.55, 0.35, 0.215], ["C", 0.65, 0.05, 0.215], ["C", 0.75, 0.75, 0.215], ["C", 0.85, 0.45, 0.215], ["C", 0.95, 0.15, 0.215], ["C", 0.05, 0.85, 0.215], ["C", 0.15, 0.55, 0.215], ["Si", 0.1, 0.2, 0.1843], ["Si", 0.2, 0.9, 0.1843], ["Si", 0.3, 0.6, 0.1843], ["Si", 0.4, 0.3, 0.1843], ["Si", 0.5, 1.0, 0.1843], ["Si", 0.6, 0.7, 0.1843], ["Si", 0.7, 0.4, 0.1843], ["Si", 0.8, 0.1, 0.1843], ["Si", 0.9, 0.8, 0.1843], ["Si", 1.0, 0.5, 0.1843], ["C", 0.15, 0.05, 0.1536], ["C", 0.45, 0.15, 0.1536], ["C", 0.35, 0.45, 0.1536], ["C", 0.65, 0.55, 0.1536], ["C", 0.55, 0.85, 0.1536], ["C", 0.85, 0.95, 0.1536], ["C", 0.75, 0.25, 0.1536], ["C", 0.05, 0.35, 0.1536], ["C", 0.95, 0.65, 0.1536], ["C", 0.25, 0.75, 0.1536], ["Si", 0.0, 0.0, 0.1228], ["Si", 0.3, 0.1, 0.1228], ["Si", 0.2, 0.4, 0.1228], ["Si", 0.5, 0.5, 0.1228], ["Si", 0.4, 0.8, 0.1228], ["Si", 0.7, 0.9, 0.1228], ["Si", 0.6, 0.2, 0.1228], ["Si", 0.9, 0.3, 0.1228], ["Si", 0.8, 0.6, 0.1228], ["Si", 0.1, 0.7, 0.1228], ["C", 0.25, 0.25, 0.0921], ["C", 0.35, 0.95, 0.0921], ["C", 0.45, 0.65, 0.0921], ["C", 0.55, 0.35, 0.0921], ["C", 0.65, 0.05, 0.0921], ["C", 0.75, 0.75, 0.0921], ["C", 0.85, 0.45, 0.0921], ["C", 0.95, 0.15, 0.0921], ["C", 0.05, 0.85, 0.0921], ["C", 0.15, 0.55, 0.0921], ["Si", 0.1001, 0.199, 0.0626], ["Si", 0.1971, 0.8969, 0.0602], ["Si", 0.2989, 0.5982, 0.0608], ["Si", 0.4019, 0.2971, 0.0623], ["Si", 0.4999, 0.9996, 0.0617], ["Si", 0.6008, 0.7003, 0.0615], ["Si", 0.6993, 0.4014, 0.062], ["Si", 0.8001, 0.1021, 0.0614], ["Si", 0.9031, 0.8003, 0.0599], ["Si", 0.0012, 0.5006, 0.0614], ["C", 0.149, 0.0515, 0.0316], ["C", 0.4508, 0.1481, 0.0311], ["C", 0.354, 0.4442, 0.0322], ["C", 0.6511, 0.551, 0.0304], ["C", 0.5509, 0.8497, 0.0304], ["C", 0.8533, 0.9531, 0.0284], ["C", 0.7481, 0.2541, 0.0314], ["C", 0.0501, 0.3479, 0.0325], ["C", 0.9528, 0.6496, 0.028], ["C", 0.2448, 0.7452, 0.028], ["Si", 0.0003, 0.0302, 0.9987], ["Si", 0.301, 0.092, 0.0016], ["Si", 0.2076, 0.3791, 0.0036], ["Si", 0.4986, 0.498, 0.0013], ["Si", 0.3991, 0.7963, 0.0005], ["Si", 0.695, 0.9151, 0.0017], ["Si", 0.598, 0.2052, 0.0015], ["Si", 0.8979, 0.3091, 0.0023], ["Si", 0.8008, 0.5949, 0.0006], ["Si", 0.1082, 0.667, 0.9932], ["O", 0.2315, 0.7968, 0.4831], ["O", 0.6972, 0.1616, 0.7793], ["O", 0.8761, 0.9578, 0.39], ["N", 0.3764, 0.6244, 0.447], ["O", 0.6154, 0.4839, 0.4829], ["P", 0.3538, 0.4718, 0.4367], ["O", 0.4274, 0.0381, 0.8608], ["O", 0.7288, 0.8011, 0.5456], ["O", 0.6471, 0.0572, 0.9793], ["O", 0.115, 0.4249, 0.843], ["O", 0.7948, 0.9588, 0.4963], ["O", 0.1499, 0.5038, 0.5158], ["O", 0.9219, 0.8385, 0.6562], ["O", 0.9414, 0.4438, 0.5946], ["O", 0.4459, 0.1553, 0.3868], ["O", 0.169, 0.5149, 0.9807], ["P", 0.7296, 0.7369, 0.927], ["P", 0.8646, 0.4586, 0.926], ["O", 0.5694, 0.6464, 0.5861], ["O", 0.4233, 0.8951, 0.4086], ["O", 0.0632, 0.9577, 0.9631], ["O", 0.7599, 0.6831, 0.6726], ["N", 0.9603, 0.7056, 0.7231], ["P", 0.1085, 0.1311, 0.7925], ["O", 0.7697, 0.8792, 0.7482], ["P", 0.8946, 0.2882, 0.5018], ["O", 0.1988, 0.6736, 0.8261], ["O", 0.006, 0.7085, 0.8824], ["P", 0.3211, 0.3533, 0.7638], ["O", 0.0925, 0.6487, 0.5861], ["P", 0.7986, 0.4657, 0.7715], ["O", 0.8693, 0.4377, 0.4881], ["O", 0.0353, 0.2432, 0.4905], ["N", 0.2223, 0.038, 0.8129], ["O", 0.4002, 0.9779, 0.556], ["N", 0.8493, 0.4502, 0.9739], ["O", 0.3541, 0.9467, 0.9801], ["P", 0.5483, 0.897, 0.4368], ["O", 0.1543, 0.0529, 0.3882], ["O", 0.7391, 0.7507, 0.9754], ["O", 0.1147, 0.2847, 0.5644], ["O", 0.5841, 0.7832, 0.9158], ["N", 0.2134, 0.8898, 0.8747], ["Hf", 0.019, 0.2616, 0.8758], ["O", 0.2944, 0.4731, 0.7946], ["N", 0.0063, 0.5879, 0.6546], ["O", 0.9795, 0.8049, 0.5231], ["O", 0.692, 0.3849, 0.7419], ["O", 0.423, 0.7521, 0.8502], ["P", 0.9736, 0.2878, 0.5821], ["O", 0.1923, 0.2537, 0.774], ["O", 0.3351, 0.3662, 0.4672], ["P", 0.8313, 0.8069, 0.5105], ["O", 0.9299, 0.1888, 0.6099], ["P", 0.9279, 0.6932, 0.6808], ["O", 0.4518, 0.6468, 0.9806], ["O", 0.8257, 0.325, 0.9062], ["O", 0.7573, 0.5487, 0.5421], ["O", 0.3135, 0.3987, 0.725], ["O", 0.9365, 0.81, 0.7928], ["O", 0.6778, 0.5546, 0.3893], ["Hf", 0.8387, 0.0097, 0.7919], ["N", 0.7937, 0.6915, 0.4813], ["N", 0.4623, 0.2839, 0.7783], ["N", 0.9845, 0.1732, 0.8217], ["N", 0.6145, 0.0446, 0.4455], ["O", 0.2281, 0.4579, 0.4092], ["O", 0.867, 0.2783, 0.5447], ["O", 0.8144, 0.8612, 0.916], ["O", 0.3947, 0.2477, 0.5479], ["P", 0.3762, 0.7285, 0.4819], ["O", 0.253, 0.2377, 0.9803], ["P", 0.7775, 0.7908, 0.6382], ["O", 0.2127, 0.1623, 0.8784], ["O", 0.9644, 0.0789, 0.893], ["P", 0.9786, 0.59, 0.6106], ["Hf", 0.0232, 0.8974, 0.9106], ["O", 0.7118, 0.9357, 0.8332], ["P", 0.6188, 0.2965, 0.7757], ["N", 0.2505, 0.6266, 0.8965], ["Hf", 0.2298, 0.3078, 0.5151], ["P", 0.1513, 0.5236, 0.8117], ["P", 0.7048, 0.6643, 0.5704], ["P", 0.4102, 0.0991, 0.532], ["O", 0.4698, 0.4267, 0.4088], ["O", 0.9509, 0.6499, 0.3885], ["N", 0.0653, 0.7124, 0.9485], ["P", 0.868, 0.7583, 0.7569], ["O", 0.6946, 0.4063, 0.805], ["O", 0.0203, 0.34, 0.3892], ["N", 0.7651, 0.5872, 0.9173], ["O", 0.5819, 0.1017, 0.5175], ["O", 0.5482, 0.3508, 0.9799], ["O", 0.3124, 0.1106, 0.4978], ["Hf", 0.1685, 0.687, 0.5317], ["P", 0.7425, 0.5466, 0.4959], ["O", 0.0442, 0.5445, 0.7826], ["O", 0.6555, 0.8305, 0.408], ["P", 0.2708, 0.7327, 0.8631], ["O", 0.7435, 0.2499, 0.3883], ["N", 0.8304, 0.6803, 0.6027], ["P", 0.6797, 0.0702, 0.4851], ["N", 0.0252, 0.4663, 0.9132], ["O", 0.9414, 0.173, 0.9795], ["O", 0.7666, 0.626, 0.7685], ["O", 0.2241, 0.748, 0.3886], ["O", 0.6745, 0.8888, 0.6272], ["Hf", 0.563, 0.8895, 0.8654], ["O", 0.0257, 0.0577, 0.7619], ["P", 0.2665, 0.0383, 0.856], ["O", 0.378, 0.6652, 0.5221], ["O", 0.779, 0.2008, 0.4818], ["N", 0.5085, 0.8249, 0.4748], ["P", 0.0916, 0.6199, 0.9105]]}, "definitions": "The barrier for holes is the channel's valence edge less the insulator's, and that for electrons is the insulator's conduction edge less the channel's. By our own rule, the glass's valence edge passes over one filled level for every 20 anions, which in oxides usually puts it 0.2 to 0.7 eV under the highest, and with nitrogen can put it further. Its conduction edge passes over up to as many empty levels that are spread over fewer than ten atoms.", "notes_on_the_results": {"why_null": "Most of this design's stacks have no gap, so charge can cross their interfaces and pin the line-up. The mean barriers are left null, as are those of each stack with no gap."}, "run_times": ["r²SCAN and HSE06 on the channel's crystal in our DFT code (8 atoms): 9 s on 16 vCPUs (AMD EPYC).", "melt, quench and vibrations of the glass with PET-MAD, 6 runs (111 atoms): 1,717 to 2,786 s each on 4 vCPUs (AMD EPYC).", "r²SCAN relaxation of the glass in our DFT code, 4 runs (111 atoms): 376 to 580 s each on 16 vCPUs (AMD EPYC).", "levels of the glass in our DFT code, once with HSE06 and twice with dielectric-dependent PBE0, 4 runs (111 atoms): 298 to 375 s each on 16 vCPUs (AMD EPYC, Intel Xeon).", "r²SCAN relaxation of the glass in our DFT code, with no result, 2 runs: 558 to 807 s each on 16 vCPUs (AMD EPYC).", "melt and quench of the insulator on the channel with PET-MAD, 10 runs (244 atoms): 829 to 1,654 s each on 16 vCPUs (AMD EPYC, Intel Xeon).", "r²SCAN relaxation of the stack in our DFT code, 10 runs (244 atoms): 167 to 463 s each on 16 vCPUs (AMD EPYC, Intel Xeon)."]}